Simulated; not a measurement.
{"step": "CH3OH* → CH2OH* + H*", "covered_by": "CH2CHCH2*, 3 in the cell, or 2.9 a nm²", "face": "Ir(111)", "about": "Part of a network of reactions for the thermal atomic layer deposition of Ir on itself. The slab was cut from the crystal at rev-vdW-DF2's lattice (a = 3.859 Å), and is 11.1 Å thick, with its lowest 67% of atoms held. In rev-vdW-DF2's tests of this slab with Cl, CO and an adatom, a finer k-mesh than the energies' moved an energy of adsorption by up to 0.02 eV (1.0%), a wider cell (where the site was the same) by 0.05 eV (2.3%), and more held layers by 0.06 eV (2.9%), where the percentages are of those energies' mean size.", "method": "Plane-wave PAW DFT in our DFT code. rev-vdW-DF2 made the structures and vibrations, from starts that learned potentials proposed, and r²SCAN+rVV10, optB88-vdW and RPBE are single points on those structures. optB88-vdW is close kin to rev-vdW-DF2, so their agreement shows little. RPBE has no dispersion, so it binds large fragments too weakly, to the slab and to each other. A star marks what is adsorbed. Energies are electronic, with no zero-point energy unless they say so. PET-MAD ran with D3 dispersion. The slab is Ir96, with its lowest 64 atoms held, in a cell of 1.03 nm² by 27.5 Å, with a dipole correction. Its k-mesh is 2×2 shifted for structures and 3×3 shifted for energies, which are extrapolated from a Gaussian smearing of 0.2 eV. Each energy had a search for lower electronic states. rev-vdW-DF2's also tested for a magnet, and the other methods have spin only where it found one. In a bond or a structure the slab's atoms are marked (s) and the layer's (l), and z is from the slab's highest atom under the layer alone. Atoms count as bonded within 1.22 times the sum of their covalent radii plus 0.1 Å, and hollows of different stacking aren't told apart. Wavenumbers are with the slab held still, so by the reduced mass the stretch of a bond to one of its atoms is too low, by up to about half where that atom is much the lighter. The layer is held still too, so the stretch of a heavy atom's bond to one of its light atoms can be several times too low. The layer's copies are spectators, and whatever the equation names is added to them. Every structure has that same count, which stay whole on the slab but are arranged anew, and its energy is taken against the layer alone, as its own search arranged it, which needn't be the lowest way. What is added can squeeze the spectators into the rest of a small cell, which can cost more than on a wide face at this coverage. Only a metal atom that is added, bare or in a complex, may bond to spectators, and not if one of its ligands is their like. Any other bond to one counts as another species, and so as another step. Whether such a layer would form, or last at a process's temperature, isn't tested here. Each reactant and product is at its lowest found, in a cell of its own with the whole layer.", "the_layer_alone_in_rev-vdW-DF2": {"copies_by_their_bonds": {"C to 1 Ir (×3)": 3}}, "search": "The learned potential PET-MAD began 18 scans and 40 guesses with the bonds half made, tried tops in 112 further arrangements of the spectators, and refined the lowest. DFT tried 3 of its lowest paths, and a lower one may exist. Moves between sites, of the spectators too, are taken to be faster than the step.", "known_errors": ["Against 15 barriers of small molecules on Ru, Rh, Ir and NiAl, derived from measurements (three are those of functionals that match molecular beams, one of them RPBE), the mean absolute error was 0.41 eV (46% of the mean size) in rev-vdW-DF2, 0.50 (55%) in r²SCAN+rVV10, 0.35 (39%) in optB88-vdW and 0.16 (18%) in RPBE. On average rev-vdW-DF2 put the 7 from the gas 0.56 eV (77%) too low, the 5 splittings on the surface 0.29 eV (31%) too low and the 3 recombinations 0.28 eV (22%) too high. In rev-vdW-DF2, 29 differences between them of over 0.2 eV (0.87 on average) were 58% off, and 86% had the right sign. So rev-vdW-DF2 missed our pass mark (0.2 eV and 25%, with differences under 50% off and 85% right in sign). RPBE met it. Trends between faces are barely tested. No measured case had a halogen, a precursor or a large ligand, or was on Mo or a silicide.", "That check is of clean faces. Among spectators only two values were checked, water's binding among O on Ru and CO's barrier to burning among O on Rh (with 0.44 of a layer, against the measured 0.5), and the mean absolute error was 0.18 eV (20% of the mean size) in rev-vdW-DF2, 0.33 (37%) in r²SCAN+rVV10, 0.18 (21%) in optB88-vdW and 0.27 (30%) in RPBE. These are too few for a pass.", "A lower arrangement may exist. A fragment that is no step's reactant has seldom had such a start.", "Of 161 random states and tops on covered faces, a search twice as long from another seed found one lower by over 0.1 eV for 29 (18%), by 1.12 eV at most, and only a higher one for 25. It found one for 1 of the 2 that had none.", "In 14 random cases with no spin in the narrower cells, VASP's r²SCAN+rVV10 gave the saddles' heights over their two ends within 0.008 eV of this program's on average (1.0% of their mean size), and 0.04 eV at worst."], "outcome": "The top is a saddle that was converged on DFT's forces, with a negative curvature along its mode. DFT relaxations from its two sides gave the structures before and after it. Those could stop at 0.05 eV/Å, so either may be a shelf and no true minimum.", "top_above_the_reactants_eV": {"covered": {"rev-vdW-DF2": 0.81, "r²SCAN+rVV10": 0.75, "optB88-vdW": 0.96, "RPBE": 1.28, "range": "0.53 eV, 56% of their mean size (0.21 eV without RPBE)"}, "clean": {"rev-vdW-DF2": 0.72, "r²SCAN+rVV10": 0.75, "optB88-vdW": 0.81, "RPBE": 0.75}}, "top_above_the_free_molecule_eV": {"covered": {"rev-vdW-DF2": 0.3, "r²SCAN+rVV10": 0.14, "optB88-vdW": 0.39, "RPBE": 1.4, "range": "1.26 eV, 226% of their mean size (0.25 eV without RPBE)", "signs": "agree"}, "clean": {"rev-vdW-DF2": 0.02, "r²SCAN+rVV10": -0.15, "optB88-vdW": 0.08, "RPBE": 0.71}}, "top_above_the_products_eV": {"covered": {"rev-vdW-DF2": 0.92, "r²SCAN+rVV10": 1.07, "optB88-vdW": 0.92, "RPBE": 0.63, "range": "0.44 eV, 50% of their mean size (0.15 eV without RPBE)"}, "clean": {"rev-vdW-DF2": 0.95, "r²SCAN+rVV10": 1.07, "optB88-vdW": 0.97, "RPBE": 0.76}}, "reaction_energy_eV": {"covered": {"rev-vdW-DF2": -0.11, "r²SCAN+rVV10": -0.32, "optB88-vdW": 0.04, "RPBE": 0.65, "range": "0.97 eV, 346% of their mean size (0.36 eV without RPBE)", "signs": "differ"}, "clean": {"rev-vdW-DF2": -0.22, "r²SCAN+rVV10": -0.32, "optB88-vdW": -0.16, "RPBE": -0.01}}, "rise_of_the_top_from_the_clean_face_eV": {"rev-vdW-DF2": 0.29, "r²SCAN+rVV10": 0.29, "optB88-vdW": 0.31, "RPBE": 0.69, "range": "0.40 eV, 101% of their mean size (0.02 eV without RPBE)", "signs": "agree"}, "rates": {"about": "By transition-state theory, at kT/h over the highest in free energy of the top and the two sides, with no tunnelling, diffusion or count of equivalent paths. Where two fragments meet, a constant is per site, and is to be multiplied by both coverages. The adsorbate's atoms vibrate harmonically on a rigid slab, with imaginary modes and those under 50 cm⁻¹ raised to that, which understates the entropy of what is loosely bound. They leave out the layer's own vibrations and the entropy of its arrangements.", "°C": [200, 300, 400], "forward": {"rev-vdW-DF2_zero_point_change_to_the_top_eV": -0.14, "rev-vdW-DF2_prefactor_over_the_top_at_300_°C_per_s": "3.4e+11", "log10_rate_constant_per_s": {"rev-vdW-DF2": [4.3, 5.6, 6.5], "r²SCAN+rVV10": [5.0, 6.2, 7.0], "optB88-vdW": [2.7, 4.3, 5.4], "RPBE": [-0.7, 1.5, 3.0], "range": [5.7, 4.7, 4.0], "range_without_RPBE": [2.3, 1.9, 1.6]}}, "backward": {"rev-vdW-DF2_zero_point_change_to_the_top_eV": -0.06, "rev-vdW-DF2_prefactor_over_the_top_at_300_°C_per_s": "2.6e+13", "log10_rate_constant_per_s": {"rev-vdW-DF2": [4.2, 5.9, 7.0], "r²SCAN+rVV10": [2.5, 4.5, 5.9], "optB88-vdW": [4.2, 5.9, 7.0], "RPBE": [7.2, 8.4, 9.2], "range": [4.7, 3.9, 3.3], "range_without_RPBE": [1.7, 1.4, 1.1]}}, "from_the_gas": {"about": "Of an ideal gas that is trapped at every collision, and then either leaves or takes this step, on 15 sites a nm². It assumes a free way to where the path begins, which may be a ready hole in the layer, so the real chance may be orders of magnitude lower.", "collisions_per_site_and_s_at_10_Pa": [14000.0, 13000.0, 12000.0], "log10_chance_per_collision_if_the_way_in_is_free": {"rev-vdW-DF2": [-6.3, -5.8, -5.4], "r²SCAN+rVV10": [-4.6, -4.4, -4.2], "optB88-vdW": [-7.3, -6.6, -6.1], "RPBE": [-17.9, -15.4, -13.6], "range": [13.3, 11.0, 9.4], "range_without_RPBE": [2.7, 2.2, 1.9]}}}, "in_rev-vdW-DF2": {"apart": {"CH3OH*": "no bond to the slab", "CH2OH*": "C to 1 Ir; O to 1 Ir", "H*": "H to 1 Ir"}, "along_the_path": {"before": {"eV_against_the_top_on_the_structures_mesh": -0.73, "parting_C1–H2_Å": 1.11, "bonded": "no bond to the slab"}, "top": {"eV_against_the_top_on_the_structures_mesh": 0.0, "parting_C1–H2_Å": 1.52, "bonded": "C to 1 Ir; H to 1 Ir"}, "after": {"eV_against_the_top_on_the_structures_mesh": -0.56, "parting_C1–H2_Å": 2.43, "bonded": "C to 1 Ir; H to 3 Ir"}}, "at_the_top": {"bonds_to_the_slab_Å": {"C1–Ir(s)": [2.32], "H2–Ir(s)": [1.64]}, "own_bonds_Å": {"C1–H3": 1.1, "C1–H4": 1.1, "C1–O5": 1.39, "O5–H6": 0.99}, "bader_charge_e": 0.01, "bader_charges_e": {"C1": 0.44, "H2": 0.04, "H3": 0.05, "H4": 0.03, "O5": -1.07, "H6": 0.52}, "work_function_eV": {"the_layer_alone": 4.14, "with_it": 4.31}, "wavenumbers_cm-1": "789i 102 115 157 228 346 475 496 761 1025 1130 1164 1325 1421 1999 2913 2967 3258", "to_the_nearest_spectators_Å": ["H4–H(l) 2.19", "H6–H(l) 2.22", "H2–H(l) 2.23"], "structure_Å": "C1 0.00 0.00 2.22; H2 0.95 0.70 1.26; H3 -1.10 0.05 2.20; H4 0.37 0.78 2.90; O5 0.53 -1.21 2.65; H6 0.35 -1.88 1.95; Ir(s) 0.14 0.24 -0.08; H(l) -0.43 2.77 2.43; H(l) -1.82 -2.34 2.09; H(l) 2.77 0.48 2.52"}}, "notes": ["CH3OH* is bound differently on the clean face (O to 1 Ir), so the two faces' values are of unlike states.", "In RPBE the reactant lies above the free molecule at this structure, so barriers and rates from that state mean little there."], "run_times": ["a search for a fragment's layers with the learned potential PET-MAD (152 atoms): 3,305 s on 16 vCPUs (AMD EPYC).", "anneals by molecular dynamics, and relaxations with a learned potential, and not DFT (120 atoms): 92 s on one shared H100.", "relaxations with a learned potential, and not DFT (120 atoms): 2 s on one shared H100.", "rev-vdW-DF2 relaxation of a slab in our DFT code, 5 runs (120 atoms): 122 to 184 s each on 16 vCPUs (AMD EPYC).", "rev-vdW-DF2 single point on a slab in our DFT code, with a search for lower electronic states, 4 runs (120 to 126 atoms): 62 to 1,980 s each on 16 vCPUs (AMD EPYC, Intel Xeon).", "a search for a fragment's poses with the learned potential PET-MAD (102 atoms): 256 s on 16 vCPUs (AMD EPYC).", "a search for a step's saddles with the learned potential PET-MAD, 2 runs (102 to 126 atoms): 1,053 to 2,989 s each on 16 vCPUs (AMD EPYC, Intel Xeon).", "a search for a fragment's poses among spectators with the learned potential PET-MAD (126 atoms): 767 s on 16 vCPUs (Intel Xeon).", "rev-vdW-DF2 search for a saddle and its ends in our DFT code, with the learned potential PET-MAD choosing the steps (126 atoms): 1,058 s on 16 vCPUs (AMD EPYC).", "r²SCAN+rVV10 single point on a slab in our DFT code, with a search for lower electronic states, 2 runs (120 to 126 atoms): 269 to 332 s each on 16 vCPUs (AMD EPYC).", "optB88-vdW single point on a slab in our DFT code, with a search for lower electronic states, 2 runs (120 to 126 atoms): 81 to 88 s each on 16 vCPUs (AMD EPYC).", "RPBE single point on a slab in our DFT code, with a search for lower electronic states, 2 runs (120 to 126 atoms): 95 to 164 s each on 16 vCPUs (AMD EPYC, Intel Xeon).", "rev-vdW-DF2 force constants of an adsorbate by finite differences in our DFT code (126 atoms): 856 s on 16 vCPUs (AMD EPYC)."]}